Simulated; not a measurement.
{"formula": "BaSi7P10", "space_group": "P1", "property": "effective masses", "method": {"name": "r²SCAN without spin–orbit coupling or phonons, as the bare bands' conductivity masses, averaged over each edge's carriers at 300 K", "program": "The DFT code and BoltzTraP2 26.3.1", "known_error": "In our tests against HSE06 with spin–orbit coupling, r²SCAN's mean masses were 8% off for the electrons of 12 semiconductors and 13% off for the holes of nine, which were mostly too light."}, "notes": ["A carrier's mass is the harmonic mean over directions.", "The distance to the next band is the least at one k-point, among the states within 0.1 eV of the edge.", "Coordinates of k are in the reciprocal axes of the conventional cell."], "structure": {"cell": {"a": 6.217, "b": 8.159, "c": 8.205, "alpha": 106.81, "beta": 98.77, "gamma": 105.33}, "sites": [["Ba", "1a", -0.0025, 0.0012, 0.0006], ["Si", "1a", 0.0407, 0.825, 0.4482], ["Si", "1a", 0.2354, 0.586, 0.0877], ["Si", "1a", 0.4146, 0.2988, 0.7393], ["Si", "1a", 0.486, 0.6426, 0.5235], ["Si", "1a", 0.5692, 0.0114, 0.3635], ["Si", "1a", 0.665, 0.3833, 0.1721], ["Si", "1a", 0.9462, 0.4647, 0.6196], ["P", "1a", 0.1007, 0.3567, 0.818], ["P", "1a", 0.2089, 0.7265, 0.6458], ["P", "1a", 0.2783, 0.0919, 0.4573], ["P", "1a", 0.3527, 0.4328, 0.2534], ["P", "1a", 0.4492, 0.8454, 0.0838], ["P", "1a", 0.543, 0.1677, 0.9135], ["P", "1a", 0.6659, 0.5542, 0.7262], ["P", "1a", 0.7555, 0.9069, 0.5577], ["P", "1a", 0.8351, 0.2551, 0.3487], ["P", "1a", 0.9176, 0.6392, 0.1659]], "relaxed_in": "r²SCAN", "starting_structure": "a calculated one from the Open Quantum Materials Database"}, "values": {"electron_mass_mₑ": 0.39, "electron_masses_by_direction_mₑ": {"at 26° from b": 0.23, "at 34° from the normal to the ab plane": 0.39, "at 12° from the normal to the bc plane": 1.3}, "electron_density_of_states_mass_mₑ": 0.53, "effective_density_of_conduction_states_at_300_K_per_cm3": 9.6e+18, "conduction_bottom_at": "zone-boundary point k = (0, 0, 0.5)", "distance_to_the_next_conduction_band_eV": 0.3, "hole_mass_mₑ": 1.3, "hole_masses_by_direction_mₑ": {"at 34° from c": 0.75, "at 10° from the normal to the bc plane": 1.4, "at 35° from the normal to the ac plane": 5.5}, "hole_density_of_states_mass_mₑ": 2.5, "effective_density_of_valence_states_at_300_K_per_cm3": 1e+20, "valence_top_at": "zone-boundary point k = (0.5, −0.5, 0.5)", "distance_to_the_next_valence_band_eV": 0.34}, "ground_state": {"method": "r²SCAN", "program": "dft", "energy_above_hull_meV_per_atom": 0, "magnetic_order": "none"}, "notes_on_the_results": {"notes": ["The remaining notes are on the crystal's structure and ground state.", "At its size, the gap in r²SCAN is typically 20 to 40% too narrow, by our tests, and can be under half the real one."]}, "run_times": {"this_property": ["r²SCAN single point with band energies, 5 runs (18 atoms, 36 k-points): from 31 s (bands at 88 k-points) to 81 s (bands at 320 k-points) on 16 vCPUs (AMD EPYC), summing to 5.2 min.", "BoltzTraP2, band interpolation and Boltzmann transport (18 atoms, 4 bands, 591 irreducible k-points): 5 s on 4 vCPUs (Intel Xeon).", "Together these used 84 vCPU-minutes."]}}